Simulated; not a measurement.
{"formula": "CuAl2", "space_group": "I4/mcm", "property": "relaxed structure and ground state", "method": {"name": "OFR2", "program": "VASP 6.6.1", "in_general": "The crystal is relaxed with density functional theory in VASP, a plane-wave PAW code, using OFR2, a meta-GGA functional that takes the density's Laplacian in place of the orbitals' kinetic energy, with spin. DFT starts from a learned potential's guess (PET-MAD or PET-OMat) where that lies near the starting structure, and from the starting structure too where the guess goes far. A few collinear magnetic orders are tried wherever a moment survives, and the relaxation keeps the starting symmetry unless such an order lowers it. All this is at 0 K, for perfectly ordered crystals, without zero-point energy, spin–orbit coupling, a Hubbard U or long-range dispersion forces. VASP gives the energies, forces and stresses, and our own optimiser moves the atoms and the cell, with the stress corrected for the finite cutoff. In our tests 14 of 17 magnets with up to four atoms gave a result, for 4 to 38 core-hours each, and most larger ones hadn't after three hours on 16 CPUs. Its stress missed its energy's slope by enough to move the volumes of elemental H, Mn and Fe by 4 to 5%, and its forces on Zr were noisy by up to 0.08 eV/Å. Two elements that it doesn't take here converged in it to energies that seem too low by over 0.1 eV per atom, and a compound could do the same.", "caveats": ["In our tests this functional took one or more elements, which it isn't run on, to energies that seem too low by over 0.1 eV per atom. A compound could do the same."]}, "values": {"volume_Å3_per_atom": 14.34, "density_g_per_cm3": 4.54, "formation_energy_eV_per_atom": -0.152, "band_gap_eV": 0.0, "magnetic_order": "none"}, "structure": {"cell": {"a": 6.014, "c": 4.759}, "sites": [["Cu", "4a", 0, 0, 0.25], ["Al", "8h", 0.158, 0.658, 0]], "relaxed_in": "OFR2", "starting_structure": "a measured one from the Crystallography Open Database", "before_relaxation": {"space_group": "I4/mcm", "cell": {"a": 6.067, "c": 4.877}, "sites": [["Cu", "4a", 0, 0, 0.25], ["Al", "8h", 0.1581, 0.6581, 0]]}}, "measured": ["Measured at an unlisted temperature: a = 6.067 Å and c = 4.877 Å (Meetsma et al., Journal of Solid State Chemistry, 1989; COD 9012196). The relaxed volume is 4.1% smaller. In the measured cell, the relaxed fractional coordinates put every atom within 0.01 Å of its measured place."], "notes_on_the_results": {"notes": ["Relaxed CuAl₂: space group I4/mcm, 6 atoms in the primitive cell, 14.34 Å³ per atom, 4.54 g/cm³", "Neighbours: Cu has 2 Cu at 2.38 Å and 8 Al at 2.56 Å. Al has 4 Cu at 2.56 Å and 7 Al (1 at 2.69, 2 at 2.85 and 4 at 3.05 Å).", "Formation energy: −0.152 eV per atom, from fcc Cu (space group Fm-3m) and fcc Al (space group Fm-3m).", "Magnetism: no moments. No lower state came from starting with parallel spins.", "Band gap (OFR2): none, so it is a metal. The density of states at the Fermi level, averaged over about 0.1 eV, is 0.32 per eV per atom."]}, "run_times": {"this_calculation": ["VASP, OFR2 single point, 4 runs (6 atoms): from 37 s (256 k-points, light settings) to 4.7 min (4×4×4 k-mesh, spin-polarised, light settings) on 4 vCPUs, summing to 7.8 min.", "The learned potential PET-OMat, finite-difference Hessian to precondition DFT's relaxation, 2 runs (6 atoms): 8 s each on 4 vCPUs (AMD EPYC).", "VASP, OFR2 relaxation (6 atoms, 6×6×6 k-mesh, 4 steps): 2.3 min on 4 vCPUs (Intel Xeon).", "VASP, OFR2 relaxation (6 atoms, 8×8×8 k-mesh, 5 steps): 1.8 min on 16 vCPUs (Intel Xeon).", "VASP, OFR2 single point with band energies (6 atoms, 8×8×8 k-mesh, bands at 146 k-points): 1.7 min on 16 vCPUs (AMD EPYC).", "Together these used 97 vCPU-minutes."]}}